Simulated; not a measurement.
{"step": "HCOOH* → HCO* + OH*", "covered_by": "F*, 12 in the cell, or 11.8 a nm²", "face": "Ru(0001)", "about": "Part of a network of reactions for the thermal atomic layer deposition of Ru on itself. The slab was cut from the crystal at rev-vdW-DF2's lattice (a = 2.711, c = 4.276 Å), and is 6.4 Å thick, with its lowest 50% of atoms held. In rev-vdW-DF2's tests of this slab with Cl, CO and an adatom, a finer k-mesh than the energies' moved an energy of adsorption by up to 0.01 eV (0.5%), a wider cell (where the site was the same) by 0.01 eV (0.6%), and more held layers by 0.07 eV (3.3%), where the percentages are of those energies' mean size.", "method": "Plane-wave PAW DFT in our DFT code. rev-vdW-DF2 made the structures and vibrations, from starts that learned potentials proposed, and r²SCAN+rVV10, optB88-vdW and RPBE are single points on those structures. optB88-vdW is close kin to rev-vdW-DF2, so their agreement shows little. RPBE has no dispersion, so it binds large fragments too weakly, to the slab and to each other. A star marks what is adsorbed. Energies are electronic, with no zero-point energy unless they say so. PET-MAD ran with D3 dispersion. The slab is Ru64, with its lowest 32 atoms held, in a cell of 1.02 nm² by 25 Å, with a dipole correction. Its k-mesh is 2×2 shifted for structures and 3×3 shifted for energies, which are extrapolated from a Gaussian smearing of 0.2 eV. Each energy had a search for lower electronic states. rev-vdW-DF2's also tested for a magnet, and the other methods have spin only where it found one. In a bond or a structure the slab's atoms are marked (s) and the layer's (l), and z is from the slab's highest atom under the layer alone. Atoms count as bonded within 1.22 times the sum of their covalent radii plus 0.1 Å, and hollows of different stacking aren't told apart. Wavenumbers are with the slab held still, so by the reduced mass the stretch of a bond to one of its atoms is too low, by up to about half where that atom is much the lighter. The layer is held still too, so the stretch of a heavy atom's bond to one of its light atoms can be several times too low. The layer's copies are spectators, and whatever the equation names is added to them. Every structure has that same count, which stay whole on the slab but are arranged anew, and its energy is taken against the layer alone, as its own search arranged it, which needn't be the lowest way. What is added can squeeze the spectators into the rest of a small cell, which can cost more than on a wide face at this coverage. Only a metal atom that is added, bare or in a complex, may bond to spectators, and not if one of its ligands is their like. Any other bond to one counts as another species, and so as another step. Whether such a layer would form, or last at a process's temperature, isn't tested here. Each reactant and product is at its lowest found, in a cell of its own with the whole layer.", "the_layer_alone_in_rev-vdW-DF2": {"copies_by_their_bonds": {"F to 3 Ru": 8, "F to 1 Ru": 4}}, "search": "The learned potential PET-MAD began 18 scans and 40 guesses with the bonds half made, tried tops in 64 further arrangements of the spectators, and refined the lowest. DFT tried 2 of its lowest paths, and a lower one may exist. Moves between sites, of the spectators too, are taken to be faster than the step.", "known_errors": ["Against 15 barriers of small molecules on Ru, Rh, Ir and NiAl, derived from measurements (three are those of functionals that match molecular beams, one of them RPBE), the mean absolute error was 0.41 eV (46% of the mean size) in rev-vdW-DF2, 0.50 (55%) in r²SCAN+rVV10, 0.35 (39%) in optB88-vdW and 0.16 (18%) in RPBE. On average rev-vdW-DF2 put the 7 from the gas 0.56 eV (77%) too low, the 5 splittings on the surface 0.29 eV (31%) too low and the 3 recombinations 0.28 eV (22%) too high. In rev-vdW-DF2, 29 differences between them of over 0.2 eV (0.87 on average) were 58% off, and 86% had the right sign. So rev-vdW-DF2 missed our pass mark (0.2 eV and 25%, with differences under 50% off and 85% right in sign). RPBE met it. Trends between faces are barely tested. No measured case had a halogen, a precursor or a large ligand, or was on Mo or a silicide.", "That check is of clean faces. Among spectators only two values were checked, water's binding among O on Ru and CO's barrier to burning among O on Rh (with 0.44 of a layer, against the measured 0.5), and the mean absolute error was 0.18 eV (20% of the mean size) in rev-vdW-DF2, 0.33 (37%) in r²SCAN+rVV10, 0.18 (21%) in optB88-vdW and 0.27 (30%) in RPBE. These are too few for a pass.", "A lower arrangement may exist. A fragment that is no step's reactant has seldom had such a start.", "Of 161 random states and tops on covered faces, a search twice as long from another seed found one lower by over 0.1 eV for 29 (18%), by 1.12 eV at most, and only a higher one for 25. It found one for 1 of the 2 that had none.", "In 14 random cases with no spin in the narrower cells, VASP's r²SCAN+rVV10 gave the saddles' heights over their two ends within 0.008 eV of this program's on average (1.0% of their mean size), and 0.04 eV at worst."], "outcome": "The top is a saddle that was converged on DFT's forces, with a negative curvature along its mode. DFT relaxations from its two sides gave the structures before and after it. Those could stop at 0.05 eV/Å, so either may be a shelf and no true minimum.", "top_above_the_reactants_eV": {"covered": {"rev-vdW-DF2": 2.03, "r²SCAN+rVV10": 2.0, "optB88-vdW": 2.12, "RPBE": 2.69, "range": "0.69 eV, 31% of their mean size (0.12 eV without RPBE)"}, "clean": {"rev-vdW-DF2": 0.26, "r²SCAN+rVV10": 0.23, "optB88-vdW": 0.25, "RPBE": 0.57}}, "top_above_the_free_molecule_eV": {"covered": {"rev-vdW-DF2": 0.68, "r²SCAN+rVV10": 0.52, "optB88-vdW": 0.7, "RPBE": 2.19, "range": "1.67 eV, 163% of their mean size (0.18 eV without RPBE)", "signs": "agree"}, "clean": {"rev-vdW-DF2": -0.58, "r²SCAN+rVV10": -0.79, "optB88-vdW": -0.61, "RPBE": 0.38}}, "top_above_the_products_eV": {"covered": {"rev-vdW-DF2": 0.44, "r²SCAN+rVV10": 0.72, "optB88-vdW": 0.43, "RPBE": 0.34, "range": "0.38 eV, 79% of their mean size (0.29 eV without RPBE)"}, "clean": {"rev-vdW-DF2": 0.77, "r²SCAN+rVV10": 0.88, "optB88-vdW": 0.71, "RPBE": 0.62}}, "reaction_energy_eV": {"covered": {"rev-vdW-DF2": 1.58, "r²SCAN+rVV10": 1.28, "optB88-vdW": 1.69, "RPBE": 2.34, "range": "1.06 eV, 62% of their mean size (0.41 eV without RPBE)", "signs": "agree"}, "clean": {"rev-vdW-DF2": -0.51, "r²SCAN+rVV10": -0.65, "optB88-vdW": -0.46, "RPBE": -0.05}}, "rise_of_the_top_from_the_clean_face_eV": {"rev-vdW-DF2": 1.26, "r²SCAN+rVV10": 1.31, "optB88-vdW": 1.31, "RPBE": 1.81, "range": "0.55 eV, 39% of their mean size (0.05 eV without RPBE)", "signs": "agree"}, "rates": {"about": "By transition-state theory, at kT/h over the highest in free energy of the top and the two sides, with no tunnelling, diffusion or count of equivalent paths. Where two fragments meet, a constant is per site, and is to be multiplied by both coverages. The adsorbate's atoms vibrate harmonically on a rigid slab, with imaginary modes and those under 50 cm⁻¹ raised to that, which understates the entropy of what is loosely bound. They leave out the layer's own vibrations and the entropy of its arrangements.", "°C": [200, 300, 400], "forward": {"rev-vdW-DF2_zero_point_change_to_the_top_eV": -0.11, "rev-vdW-DF2_prefactor_over_the_top_at_300_°C_per_s": "7.8e+11", "log10_rate_constant_per_s": {"rev-vdW-DF2": [-8.6, -5.0, -2.4], "r²SCAN+rVV10": [-8.3, -4.8, -2.2], "optB88-vdW": [-9.6, -5.8, -3.1], "RPBE": [-15.6, -10.8, -7.4], "range": [7.3, 6.0, 5.2], "range_without_RPBE": [1.3, 1.0, 0.9]}}, "backward": {"rev-vdW-DF2_zero_point_change_to_the_top_eV": -0.03, "rev-vdW-DF2_prefactor_over_the_top_at_300_°C_per_s": "6.6e+12", "log10_rate_constant_per_s": {"rev-vdW-DF2": [8.4, 9.2, 9.8], "r²SCAN+rVV10": [5.5, 6.8, 7.7], "optB88-vdW": [8.6, 9.3, 9.9], "RPBE": [9.5, 10.1, 10.5], "range": [4.0, 3.3, 2.8], "range_without_RPBE": [3.1, 2.5, 2.2]}}, "from_the_gas": {"about": "Of an ideal gas that is trapped at every collision, and then either leaves or takes this step, on 15 sites a nm². It assumes a free way to where the path begins, which may be a ready hole in the layer, so the real chance may be orders of magnitude lower.", "collisions_per_site_and_s_at_10_Pa": [12000.0, 11000.0, 10000.0], "log10_chance_per_collision_if_the_way_in_is_free": {"rev-vdW-DF2": [-12.1, -10.8, -9.9], "r²SCAN+rVV10": [-10.5, -9.5, -8.7], "optB88-vdW": [-12.4, -11.1, -10.1], "RPBE": [-28.2, -24.1, -21.2], "range": [17.7, 14.6, 12.5], "range_without_RPBE": [1.9, 1.6, 1.4]}}}, "in_rev-vdW-DF2": {"apart": {"HCOOH*": "O to 1 Ru", "HCO*": "C to 1 Ru; O to 1 Ru", "OH*": "O to 3 Ru"}, "along_the_path": {"before": {"eV_against_the_top_on_the_structures_mesh": -0.86, "parting_C2–O4_Å": 1.35, "bonded": "O to 1 Ru (×2)"}, "top": {"eV_against_the_top_on_the_structures_mesh": 0.0, "parting_C2–O4_Å": 2.09, "bonded": "O to 1 Ru (×2); C to 1 Ru"}, "after": {"eV_against_the_top_on_the_structures_mesh": -0.02, "parting_C2–O4_Å": 2.35, "bonded": "O to 1 Ru (×2); C to 1 Ru"}}, "at_the_top": {"bonds_to_the_slab_Å": {"O1–Ru(s)": [2.08], "C2–Ru(s)": [2.12], "O4–Ru(s)": [1.91]}, "own_bonds_Å": {"O1–C2": 1.24, "C2–H3": 1.11, "O4–H5": 1.0}, "bader_charge_e": -0.29, "bader_charges_e": {"O1": -1.0, "C2": 0.82, "H3": 0.17, "O4": -0.9, "H5": 0.63}, "work_function_eV": {"the_layer_alone": 7.5, "with_it": 7.23}, "wavenumbers_cm-1": "202i 205 227 242 354 377 450 503 580 818 910 1128 1476 2936 3188", "to_the_nearest_spectators_Å": ["H5–F(l) 1.70", "O4–F(l) 2.56", "C2–F(l) 2.57"], "structure_Å": "O1 0.00 0.00 1.98; C2 0.41 1.17 1.93; H3 0.71 1.74 2.82; O4 -1.45 2.12 1.86; H5 -2.35 1.94 2.26; Ru(s) -0.13 -0.32 -0.07; Ru(s) 1.14 1.95 0.09; Ru(s) -1.48 2.03 -0.05; F(l) -4.00 1.98 1.87; F(l) -2.86 4.26 1.84; F(l) 2.55 -0.25 1.84"}}, "doubts": ["Some of these results are doubtful; see the notes after them."], "notes_on_the_results": {"doubts": ["In rev-vdW-DF2 2 of 5 starts of HCO* on the clean face didn't stay as they were. The lowest of those became CO* + H*, 1.00 eV below the given state, which may be short-lived."]}, "run_times": ["a search for a fragment's layers with the learned potential PET-MAD (88 atoms): 1,569 s on 16 vCPUs (AMD EPYC).", "anneals by molecular dynamics, and relaxations with a learned potential, and not DFT (76 atoms): 120 s on one shared H100.", "relaxations with a learned potential, and not DFT (76 atoms): 2 s on one shared H100.", "rev-vdW-DF2 relaxation of a slab in our DFT code, 4 runs (76 atoms): 44 to 110 s each on 16 vCPUs (AMD EPYC).", "rev-vdW-DF2 single point on a slab in our DFT code, with a search for lower electronic states, 4 runs (76 to 81 atoms): 115 to 445 s each on 16 vCPUs (AMD EPYC, Intel Xeon).", "a search for a fragment's poses with the learned potential PET-MAD (69 atoms): 489 s on 16 vCPUs (AMD EPYC).", "a search for a step's saddles with the learned potential PET-MAD, 2 runs (69 to 81 atoms): 925 to 2,253 s each on 16 vCPUs (AMD EPYC, Intel Xeon).", "a search for a fragment's poses among spectators with the learned potential PET-MAD (81 atoms): 557 s on 16 vCPUs (Intel Xeon).", "rev-vdW-DF2 search for a saddle and its ends in our DFT code, with the learned potential PET-MAD choosing the steps (81 atoms): 889 s on 16 vCPUs (Intel Xeon).", "r²SCAN+rVV10 single point on a slab in our DFT code, with a search for lower electronic states, 2 runs (76 to 81 atoms): 130 to 253 s each on 16 vCPUs (AMD EPYC).", "optB88-vdW single point on a slab in our DFT code, with a search for lower electronic states, 2 runs (76 to 81 atoms): 58 to 162 s each on 16 vCPUs (AMD EPYC, Intel Xeon).", "RPBE single point on a slab in our DFT code, with a search for lower electronic states, 2 runs (76 to 81 atoms): 51 to 126 s each on 16 vCPUs (AMD EPYC, Intel Xeon).", "rev-vdW-DF2 force constants of an adsorbate by finite differences in our DFT code (81 atoms): 1,138 s on 16 vCPUs (Intel Xeon)."]}